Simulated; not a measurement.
{"formula": "La2O3", "space_group": "Ia-3", "property": "relaxed structure and ground state", "method": {"name": "revPBE", "program": "dft", "in_general": "The crystal is relaxed with density functional theory in a plane-wave PAW code, using revPBE, a GGA functional, with spin. DFT starts from a learned potential's guess (PET-MAD or PET-OMat) where that lies near the starting structure, and from the starting structure too where the guess goes far. A few collinear magnetic orders are tried wherever a moment survives, and the relaxation keeps the starting symmetry unless such an order lowers it. All this is at 0 K, for perfectly ordered crystals, without zero-point energy, spin–orbit coupling, a Hubbard U or long-range dispersion forces."}, "structure": {"cell": {"a": 11.476}, "sites": [["La", "8a", 0, 0, 0], ["La", "24d", 0.2795, 0, 0.25], ["O", "48e", 0.1017, 0.1392, 0.6288]], "relaxed_in": "revPBE", "starting_structure": "a calculated one from the Materials Project", "before_relaxation": {"space_group": "Ia-3", "cell": {"a": 11.36}, "sites": [["La", "8a", 0, 0, 0], ["La", "24d", 0.2785, 0, 0.25], ["O", "48e", 0.1021, 0.1395, 0.6283]]}}, "values": {"volume_Å3_per_atom": 18.89, "density_g_per_cm3": 5.73, "formation_energy_eV_per_atom": -3.288, "band_gap_eV": 3.67, "least_direct_gap_eV": 3.82, "magnetic_order": "none"}, "measured": ["Measured at an unlisted temperature: a = 11.420 Å (Bommer, Zeitschrift für anorganische und allgemeine Chemie 241, 273, 1939; COD 1537842). Cells that old were often given in kX units, and so may be 0.2% too short. The relaxed volume is 1.5% larger. Only the cell is compared, since that entry's coordinates are uncertain."], "notes_on_the_results": {"notes": ["Relaxed La₂O₃: space group Ia-3, 40 atoms in the primitive cell, 18.89 Å³ per atom, 5.73 g/cm³", "Neighbours: La1 has 6 O at 2.47 Å [LaO₆ octahedron, angles 78 to 102°]. La2 has 6 O (4 at 2.44 and 2 at 2.52 Å). O has 4 La (2 at 2.44, 1 at 2.47 and 1 at 2.52 Å). The shortest La–La distance is 3.83 Å.", "Formation energy: −3.288 eV per atom, from double hcp La (space group P6_3/mmc) and O₂ molecules.", "Magnetism: no moments survive from a start with parallel spins.", "Band gap (revPBE): 3.67 eV, indirect, from H to Γ. The least direct gap is 3.82 eV, at Γ."]}, "run_times": {"this_calculation": ["The learned potential PET-MAD, first guess at the structure, which DFT may not use (40 atoms): 15 s on 4 vCPUs (AMD EPYC).", "revPBE single point, 2 runs (40 atoms): 32 s (4×4×4 k-mesh) and 59 s (3×3×3 k-mesh, spin-polarised) on 4 vCPUs (Intel Xeon).", "revPBE relaxation (40 atoms, 3×3×3 k-mesh, 6 steps): 41 s on 16 vCPUs (Intel Xeon).", "revPBE single point with band energies, 3 runs (40 atoms, 3×3×3 k-mesh): from 14 s (bands at 14 k-points) to 32 s (bands at 19 k-points) on 16 vCPUs (Intel Xeon), summing to 74 s.", "Together these used 38 vCPU-minutes."]}}